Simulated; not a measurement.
{"formula": "SrTiO3", "space_group": "Pm-3m", "property": "relaxed structure and ground state", "method": {"name": "B3LYP", "program": "dft", "in_general": "The crystal is relaxed with density functional theory in a plane-wave PAW code, using B3LYP, a hybrid functional that was fitted to molecules, with a fifth of exact exchange, with spin. DFT starts from a learned potential's guess (PET-MAD or PET-OMat) where that lies near the starting structure, and from the starting structure too where the guess goes far. A few collinear magnetic orders are tried wherever a moment survives, and the relaxation keeps the starting symmetry unless such an order lowers it. All this is at 0 K, for perfectly ordered crystals, without zero-point energy, spin–orbit coupling, a Hubbard U or long-range dispersion forces. Here r²SCAN relaxes each crystal first and searches its magnetic orders. B3LYP then relaxes it again on a coarser k-mesh, and its energy is corrected to the usual mesh by the change that r²SCAN shows between the two. In HSE06, where we tested it, that leaves an error of about 2 meV per atom in an insulator, and up to 20 in a metal. Where both functionals give a crystal no moments and a gap of over 0.15 eV, and r²SCAN shows that the coarser mesh displaces its structure, that is corrected in the same way."}, "values": {"volume_Å3_per_atom": 12.12, "density_g_per_cm3": 5.03, "band_gap_eV": 3.61, "least_direct_gap_eV": 3.96, "magnetic_order": "none"}, "structure": {"cell": {"a": 3.928}, "sites": [["Sr", "1a", 0, 0, 0], ["Ti", "1b", 0.5, 0.5, 0.5], ["O", "3c", 0, 0.5, 0.5]], "relaxed_in": "B3LYP", "starting_structure": "a measured one from the Crystallography Open Database", "before_relaxation": {"space_group": "Pm-3m", "cell": {"a": 3.905}, "sites": [["Sr", "1a", 0, 0, 0], ["Ti", "1b", 0.5, 0.5, 0.5], ["O", "3c", 0, 0.5, 0.5]]}}, "measured": ["Measured at an unlisted temperature: a = 3.905 Å (Longo et al., Physical Chemistry Chemical Physics, 2010; COD 7212245). The relaxed volume is 1.8% larger."], "notes_on_the_results": {"notes": ["Relaxed SrTiO₃: space group Pm-3m, 5 atoms in the primitive cell, 12.12 Å³ per atom, 5.03 g/cm³", "Neighbours: Sr has 12 O at 2.78 Å [SrO₁₂ cuboctahedron]. Ti has 6 O at 1.96 Å [TiO₆ octahedron]. O has 2 Ti at 1.96 Å (180° apart) and 4 Sr at 2.78 Å. The shortest Sr–Ti distance is 3.40 Å, Sr–Sr 3.93 Å and Ti–Ti 3.93 Å.", "Formation energy: −3.432 eV per atom, from fcc Sr (space group Fm-3m), hcp Ti (space group P6_3/mmc) and O₂ molecules.", "Magnetism: no moments.", "r²SCAN had relaxed the crystal to 11.93 Å³ per atom.", "Band gap (B3LYP): 3.61 eV, indirect, from R to Γ. The least direct gap is 3.96 eV, at Γ. On this structure r²SCAN's gap is 2.22 eV, and its least direct gap is 2.60 eV."]}, "run_times": {"this_calculation": ["r²SCAN single point, 4 runs (5 atoms): from 1 s (5×5×5 k-mesh) to 12 s (128 k-points, spin-polarised) on 4 vCPUs (Intel Xeon), summing to 22 s.", "r²SCAN relaxation (5 atoms, 128 k-points, 3 steps): 11 s on 4 vCPUs (Intel Xeon).", "B3LYP relaxation (5 atoms, 5×5×5 k-mesh, 4 steps): 18 s on 16 vCPUs (Intel Xeon).", "r²SCAN single point with band energies, 2 runs (5 atoms, 128 k-points): 2 s (bands at 44 k-points) and 2 s (bands at 4 k-points) on 4 vCPUs (Intel Xeon).", "B3LYP single point (5 atoms, 128 k-points): 11 s on 16 vCPUs (Intel Xeon).", "Together these used 10 vCPU-minutes."]}}